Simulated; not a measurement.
{"formula": "SrLaIn2", "space_group": "P2_1/m", "property": "relaxed structure and formation energy", "method": {"name": "r²SCAN", "program": "dft", "known_error": "On alloys and other crystals with few anions or none in our tests, it missed measured formation enthalpies by 0.05 eV per atom and volumes by 1.5% on average. Its competing phases and elements may have used any of our builds. Put on one zero, their energies agreed within 0.13 meV per atom in nine of ten, but about one magnetic run in fifty ended in another state."}, "notes": ["A learned potential took the relaxation's first steps, and DFT finished it. No distortion of lower symmetry was looked for, except any that an order of spins or orbitals brings, so the crystal may be unstable against one.", "The hull is built from a list of measured and predicted phases of these elements, in the same method. Most of those were relaxed by a learned potential and then loosely by DFT, which in a few left the potential's cell as it was.", "The states at the Fermi level are averaged over about 0.1 eV.", "A label such as In1 counts that element's sites, in the structure's order.", "The formation energy is relative to fcc Sr (ferromagnetic in r²SCAN, unlike the real metal; the moments lower that metal by about 8 meV per Sr atom), double hcp La and tetragonal In."], "caution": "Some of these results are doubtful; see the notes after them.", "values": {"formation_energy_eV_per_atom": -0.605, "energy_above_hull_meV_per_atom": 7, "cohesive_energy_eV_per_atom": 3.24, "band_gap_eV": 0.0, "states_at_fermi_level_per_eV_per_atom": 0.49, "unenhanced_sommerfeld_coefficient_mJ_per_K2_per_mol_of_atoms": 1.15, "density_g_per_cm3": 5.45, "volume_Å3_per_atom": 34.72, "magnetic_order": "none", "dimensions_of_bonding": 3, "is_polar": false, "nearest_neighbours_Å": {"In–In": 3.0, "La–In": 3.32, "Sr–In": 3.55}, "neighbours": {"Sr": "7 In at 3.55 to 3.67 Å, 4 Sr (2 at 4.19 and 2 at 4.30 Å) and 2 La at 4.32 Å", "La": "7 In at 3.32 to 3.50 Å, 4 La (2 at 4.22 and 2 at 4.33 Å) and 2 Sr at 4.32 Å", "In1": "2 In at 3.00 Å (105° apart), 4 La (2 at 3.36, 1 at 3.47 and 1 at 3.50 Å) and 3 Sr (2 at 3.55 and 1 at 3.67 Å)", "In2": "2 In at 3.00 Å (105° apart), 3 La (2 at 3.32 and 1 at 3.43 Å) and 4 Sr (2 at 3.56, 1 at 3.61 and 1 at 3.64 Å)"}, "lowest_mixture_of_other_formulas": [{"formula": "LaIn", "space_group": "I4/mmm", "share_of_atoms": 0.5, "formation_energy_eV_per_atom": -0.66, "structure_is_from": "our own calculations"}, {"formula": "SrIn", "space_group": "Fdd2", "share_of_atoms": 0.5, "formation_energy_eV_per_atom": -0.564, "structure_is_from": "the Materials Project"}], "energy_above_that_mixture_meV_per_atom": 7}, "structure": {"cell": {"a": 6.626, "b": 4.746, "c": 9.447, "beta": 110.75}, "sites": [["Sr", "2e", 0.2216, 0.25, 0.4326], ["La", "2e", 0.2187, 0.25, 0.9268], ["In", "2e", 0.6548, 0.25, 0.8046], ["In", "2e", 0.6404, 0.25, 0.2664]], "relaxed_in": "r²SCAN", "before_relaxation": {"source": "a guess, made by putting other elements into another crystal's structure, and relaxing or resizing it with learned potentials", "space_group": "P2_1/m", "cell": {"a": 6.598, "b": 4.834, "c": 8.9, "beta": 109.79}, "sites": [["Sr", "2e", 0.2223, 0.25, 0.4299], ["La", "2e", 0.1944, 0.25, 0.9257], ["In", "2e", 0.6417, 0.25, 0.8115], ["In", "2e", 0.6502, 0.25, 0.2577]]}}, "notes_on_the_results": {"notes": ["Learned potentials relaxed some other structures of this formula and put them higher, and DFT didn't calculate them, so one may still be lower.", "No lower state came from starting with parallel or opposed spins."]}, "run_times": {"relaxation_and_ground_state": ["The learned potential PET-MAD, first guess at the structure, which DFT may not use (8 atoms): 13 s on 4 vCPUs (AMD EPYC).", "r²SCAN single point, 7 runs (8 atoms): from 9 s (120 k-points, light settings) to 46 s (120 k-points, spin-polarised, light settings) on 4 vCPUs, summing to 2.6 min.", "r²SCAN single point, 5 runs: from 9 s (8 atoms, 324 k-points) to 16 s (16 atoms, 60 k-points, spin-polarised, light settings) on 16 vCPUs (AMD EPYC), summing to 64 s.", "r²SCAN relaxation, 3 runs (8 atoms, 150 k-points): from 11 s (4 steps) to 39 s (spin-polarised, 8 steps) on 16 vCPUs (AMD EPYC), summing to 79 s.", "r²SCAN single point with band energies (8 atoms, 180 k-points, bands at 256 k-points): 12 s on 16 vCPUs (AMD EPYC).", "Together these used 52 vCPU-minutes."]}}